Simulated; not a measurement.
{"formula": "Fe4NiIr2", "space_group": "C2/c", "property": "relaxed structure and formation energy", "method": {"name": "r²SCAN", "program": "dft", "known_error": "On magnetic metals in our tests, it missed measured formation enthalpies by 0.08 eV per atom and volumes by 2% on average. Its competing phases and elements may have used any of our builds. Put on one zero, their energies agreed within 0.13 meV per atom in nine of ten, but about one magnetic run in fifty ended in another state."}, "notes": ["A learned potential took the relaxation's first steps, and DFT finished it. No distortion of lower symmetry was looked for, except any that an order of spins or orbitals brings, so the crystal may be unstable against one.", "The values with spin–orbit coupling rest on a further run, with no atom moved and the spins started along c. All the others leave it out.", "The hull is built from a list of measured and predicted phases of these elements, in the same method. Most of those were relaxed by a learned potential and then loosely by DFT, which in a few left the potential's cell as it was.", "In our tests the cohesive energies of 22 transition metals missed by 0.4 eV per atom on average, and a compound carries its elements' errors in proportion.", "The states at the Fermi level are averaged over about 0.1 eV.", "A label such as Fe1 counts that element's sites, in the structure's order.", "The formation energy is relative to ferromagnetic bcc Fe, ferromagnetic fcc Ni and fcc Ir.", "Our list of phases has no other structure of this formula, so none was compared.", "r²SCAN puts the magnetic metals Cr, Fe and Co too low in energy beside many of their compounds, so one that has been made can seem unstable, most of all where that element is among its competing phases. In our tests, the formation energies of CoSb, Co₂P, Zr₂Co, HfCo₂, FeGe, FeSi and Cr₃Si lay about 0.1 to 0.2 eV per atom above measured ones, but those of Pt's alloys with Cr or Fe (CrPt₃, FePt, FePt₃ and Fe₃Pt) lay about as far below.", "r²SCAN can give a metal moments that are too large, or that the real one lacks, and can choose the wrong order."], "caution": "Some of these results are doubtful; see the notes after them.", "values": {"formation_energy_eV_per_atom": -0.024, "energy_above_hull_meV_per_atom": 145, "cohesive_energy_eV_per_atom": 5.39, "band_gap_eV": 0.0, "states_at_fermi_level_per_eV_per_atom": 0.79, "unenhanced_sommerfeld_coefficient_mJ_per_K2_per_mol_of_atoms": 1.85, "density_g_per_cm3": 12.56, "volume_Å3_per_atom": 12.58, "magnetic_order": "antiferromagnetic", "kind_of_order_is_decided_in_this_method": false, "net_moment_μB_per_formula_unit": 0.0, "formation_energy_with_spin_orbit_eV_per_atom": -0.026, "band_gap_with_spin_orbit_eV": 0.0, "states_at_fermi_level_with_spin_orbit_per_eV_per_atom": 0.79, "dimensions_of_bonding": 3, "is_polar": false, "nearest_neighbours_Å": {"Fe–Fe": 2.42, "Fe–Ni": 2.47, "Fe–Ir": 2.56}, "neighbours": {"Fe1": "7 Fe at 2.42 to 2.68 Å, 3 Ni (1 at 2.53, 1 at 2.54 and 1 at 2.69 Å) and 2 Ir at 2.56 and 2.65 Å [anticuboctahedron]", "Fe2": "2 Ni at 2.47 and 2.51 Å, 5 Fe (1 at 2.59, 1 at 2.62 and 3 at 2.66 Å) and 5 Ir at 2.62 to 2.69 Å [anticuboctahedron]", "Ni": "10 Fe at 2.47 to 2.69 Å and 2 Ni at 2.63 Å [anticuboctahedron]", "Ir": "7 Fe at 2.56 to 2.69 Å and 5 Ir (2 at 2.64, 1 at 2.65 and 2 at 2.69 Å) [anticuboctahedron]"}, "shortest_distances_of_other_pairs_Å": {"Ni–Ir": 3.58}, "lowest_mixture_of_other_formulas": [{"formula": "Fe3Ir", "space_group": "P4/mmm", "share_of_atoms": 0.476, "formation_energy_eV_per_atom": -0.164, "structure_is_by_analogy": true}, {"formula": "FeIr", "space_group": "Pm-3m", "share_of_atoms": 0.333, "formation_energy_eV_per_atom": -0.2, "structure_is_by_analogy": true}, {"formula": "FeNi3", "space_group": "Pm-3m", "share_of_atoms": 0.191, "formation_energy_eV_per_atom": -0.13, "structure_is_from": "the Materials Project"}], "energy_above_that_mixture_meV_per_atom": 145}, "structure": {"cell": {"a": 15.103, "b": 4.619, "c": 5.054, "beta": 92.09}, "sites": [["Fe", "8f", 0.0651, 0.0982, 0.3997], ["Fe", "8f", 0.1371, 0.4099, 0.0307], ["Ni", "4e", 0, 0.5792, 0.25], ["Ir", "8f", 0.2109, 0.0843, 0.6752]], "relaxed_in": "r²SCAN", "before_relaxation": {"source": "a calculated one from the Alexandria database", "space_group": "C2/c", "cell": {"a": 15.35, "b": 4.595, "c": 5.019, "beta": 91.96}, "sites": [["Fe", "8f", 0.0649, 0.0996, 0.3976], ["Fe", "8f", 0.1371, 0.4112, 0.0338], ["Ni", "4e", 0, 0.5855, 0.25], ["Ir", "8f", 0.2112, 0.0865, 0.6757]]}}, "notes_on_the_results": {"notes": ["The magnetic order is undecided, since the lowest states are too close to rank with confidence."]}, "run_times": {"relaxation_and_ground_state": ["The learned potential PET-OMat, first guess at the structure, which DFT may not use (14 atoms): 4 s on 4 vCPUs (AMD EPYC).", "r²SCAN single point (14 atoms, 60 k-points, spin-polarised): 45 s on 4 vCPUs (Intel Xeon).", "r²SCAN single point, 63 runs: from 4 s (14 atoms, 240 k-points, light settings) to 4.4 min (56 atoms, 90 k-points, spin-polarised, light settings) on 16 vCPUs, summing to 55 min.", "r²SCAN relaxation, 3 runs (spin-polarised, 6 steps): from 48 s (28 atoms, 112 k-points) to 78 s (14 atoms, 216 k-points) on 16 vCPUs, summing to 3.2 min.", "r²SCAN single point with band energies (28 atoms, 270 k-points, bands at 195 k-points, spin-polarised): 3.3 min on 16 vCPUs (Intel Xeon).", "r²SCAN single point with density of states (28 atoms, 70 k-points, 560-point k-mesh for the density of states, spin-polarised): 55 s on 16 vCPUs (Intel Xeon).", "r²SCAN+SOC single point with density of states (28 atoms, 70 k-points, 560-point k-mesh for the density of states): 8.8 min on 16 vCPUs (Intel Xeon).", "Together these used 19 vCPU-hours."]}}